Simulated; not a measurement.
{"formula": "FePt2Cd", "space_group": "P4/mmm", "property": "band gap", "method": {"name": "HSE06, without phonons or spin–orbit coupling", "program": "dft", "known_error": "In our tests HSE06 closed several narrow gaps, of up to 0.3 eV, and an optical one of 0.75 eV. A zero can also be false where the real crystal has a lower symmetry."}, "notes": ["The remaining notes are on the crystal's structure and ground state.", "r²SCAN can give a metal moments that are too large, or that the real one lacks, and can choose the wrong order."], "values": {"band_gap_eV": 0.0}, "structure": {"cell": {"a": 2.893, "c": 7.418}, "sites": [["Fe", "1a", 0, 0, 0], ["Pt", "2h", 0.5, 0.5, 0.2211], ["Cd", "1b", 0, 0, 0.5]], "relaxed_in": "r²SCAN", "starting_structure": "a calculated one from the Alexandria database"}, "ground_state": {"method": "r²SCAN", "program": "dft", "energy_above_hull_meV_per_atom": 0, "band_gap_eV": 0.0, "band_gap_with_spin_orbit_eV": 0.0, "magnetic_order": "antiferromagnetic"}, "notes_on_the_results": {"notes": ["The valence and conduction bands overlap, by at least 0.51 eV."]}, "run_times": {"this_property": ["HSE06 single point with band energies (8 atoms, 147 k-points, bands at 9 k-points, spin-polarised): 24 s on 16 vCPUs (AMD EPYC).", "HSE06 single point (8 atoms, 147 k-points, spin-polarised): 53 s on 16 vCPUs (Intel Xeon).", "Together these used 21 vCPU-minutes."]}}